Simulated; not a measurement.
{"formula": "LiH2PO4", "space_group": "Pna2_1", "property": "Seebeck coefficient against doping and temperature", "of": {"carriers": "holes"}, "method": {"name": "Boltzmann equation at a constant relaxation time, on r²SCAN's bands with spin–orbit coupling", "program": "The DFT code and BoltzTraP2 26.3.1", "known_error": "In our only tests with gaps over 1 eV in r²SCAN, on three oxides and TiCoSb, whose gaps reach 2.2 eV, it fell short of all 14 measured coefficients, typically by a third."}, "notes": ["BoltzTraP2 interpolated the bands from 106 k-points that symmetry leaves distinct, and misses further points near the edges by about 1 meV.", "Each mass is that of one parabolic band with as many holes and the same conductivity or Seebeck coefficient.", "While one sign of carrier conducts, the coefficient depends on how the relaxation time changes with energy, and not on its length. The second set of values has scattering in proportion to the density of states, which in doped crystals missed measurements by more, nearly always falling short, and sometimes had the wrong sign.", "Doping only moves the Fermi level in the static crystal's bands, which is crude at 10²¹ per cm³. Phonon drag and polarons are left out, and whether the crystal can be so doped or so heated isn't calculated.", "The remaining notes are on the crystal's structure and ground state.", "The gap in r²SCAN is typically 20 to 30% too narrow, by our tests."], "caution": "Some of these results are doubtful; see the notes after them.", "structure": {"cell": {"a": 6.249, "b": 7.606, "c": 6.862}, "sites": [["Li", "4a", 0.0128, 0.2299, 0], ["H", "4a", -0.0217, 0.1055, 0.5627], ["H", "4a", 0.0452, 0.6415, 0.8859], ["P", "4a", 0.2022, 0.571, 0.1732], ["O", "4a", 0.0667, 0.4087, 0.1936], ["O", "4a", 0.0695, 0.004, 0.5994], ["O", "4a", 0.1154, 0.6951, 0.0057], ["O", "4a", 0.2293, 0.6854, 0.3495]], "relaxed_in": "r²SCAN", "starting_structure": "a measured one from the Crystallography Open Database"}, "values": {"net_doping_per_cm3": [1e+18, 1e+19, 1e+20, 1e+21], "seebeck_coefficient_microvolt_per_K": {"300 K": [780, 582, 383, 185], "600 K": [822, 623, 425, 224], "900 K": [835, 637, 438, 236]}, "seebeck_coefficient_with_scattering_by_density_of_states_microvolt_per_K": {"300 K": [778, 580, 384, 198], "600 K": [843, 645, 447, 248], "900 K": [853, 654, 455, 253]}, "seebeck_coefficient_by_axis_microvolt_per_K": {"a": {"300 K": [760, 561, 362, 151], "600 K": [785, 587, 388, 185], "900 K": [830, 632, 434, 238]}, "b": {"300 K": [709, 511, 312, 109], "600 K": [758, 560, 361, 161], "900 K": [811, 613, 415, 222]}, "c": {"300 K": [784, 585, 387, 189], "600 K": [824, 626, 427, 226], "900 K": [836, 637, 438, 236]}}, "conductivity_over_relaxation_time_1e18_per_ohm_m_s": {"300 K": [0.0054, 0.054, 0.53, 5.2], "600 K": [0.0049, 0.049, 0.49, 4.8], "900 K": [0.0044, 0.044, 0.44, 4.3]}, "conductivity_over_relaxation_time_by_axis_1e18_per_ohm_m_s": {"a": {"300 K": [0.00056, 0.0056, 0.056, 0.53], "600 K": [0.00039, 0.0039, 0.038, 0.35], "900 K": [0.00031, 0.0031, 0.031, 0.29]}, "b": {"300 K": [0.00057, 0.0057, 0.055, 0.42], "600 K": [0.00029, 0.0029, 0.029, 0.24], "900 K": [0.00021, 0.0021, 0.021, 0.19]}, "c": {"300 K": [0.015, 0.15, 1.5, 15], "600 K": [0.014, 0.14, 1.4, 14], "900 K": [0.013, 0.13, 1.3, 12]}}, "fermi_level_below_the_valence_band_top_eV": {"300 K": [-0.18, -0.12, -0.06, 0.01], "600 K": [-0.4, -0.28, -0.16, -0.03], "900 K": [-0.63, -0.45, -0.27, -0.08]}, "conductivity_mass_in_electron_masses": {"300 K": [5.3, 5.3, 5.3, 5.4], "600 K": [5.8, 5.8, 5.8, 5.9], "900 K": [6.4, 6.4, 6.4, 6.6]}, "seebeck_mass_in_electron_masses": {"300 K": [9.2, 9.2, 9.1, 8.4], "600 K": [6.4, 6.4, 6.3, 5.9], "900 K": [4.7, 4.7, 4.7, 4.3]}, "highest_power_factor_over_relaxation_time_1e10_W_per_m_K2_s": {"300 K": 18, "600 K": 24, "900 K": 24}, "doping_at_that_power_factor_per_cm3": {"300 K": 1e+21, "600 K": 1e+21, "900 K": 1e+21}, "seebeck_coefficient_at_that_power_factor_microvolt_per_K": {"300 K": 185, "600 K": 224, "900 K": 236}, "gap_of_these_bands_eV": 6.35}, "ground_state": {"method": "r²SCAN", "program": "dft", "energy_above_hull_meV_per_atom": 0, "magnetic_order": "none"}, "notes_on_the_results": {"notes": ["The holes are so heavy that they may hop rather than move in bands, which the calculation assumes.", "The bands have a gap of 6.35 eV, against a gap of 6.35 eV without spin–orbit coupling.", "Within 0.3 eV of their top, the valence bands have maxima at Γ (one valley) and at the zone-boundary point k = (0.5, 0, 0) (one valley, 0.02 eV lower). Here k is in the reciprocal axes of the conventional cell. Valleys with a barrier of under 15 meV between them count as one.", "The values without an axis are for grains of all orientations side by side. It can conduct under 5% as well along a and along b as it does at best, so the coefficient there is of little use.", "The highest power factor is sought among the dopings of 10¹⁷ to 10²¹ per cm³ that give the coefficient the carriers' own sign, and leave the Fermi level within 0.5 eV of the gap. At 300, 600 and 900 K it is still rising at one of those limits."]}, "run_times": {"this_property": ["r²SCAN+SOC single point with band energies, 3 runs (32 atoms, 36 k-points): from 40 s (bands at 30 k-points) to 1.9 min (bands at 73 k-points) on 16 vCPUs (Intel Xeon), summing to 3.5 min.", "BoltzTraP2, band interpolation and Boltzmann transport (32 atoms, 28 bands, 106 irreducible k-points): 3 s on 4 vCPUs (AMD EPYC).", "BoltzTraP2, band interpolation and search for valleys (32 atoms, 28 bands, 106 irreducible k-points): 1 s on 4 vCPUs (AMD EPYC).", "Together these used 56 vCPU-minutes."]}}